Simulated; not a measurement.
{"formula": "CsKCeF6", "space_group": "P-31c", "property": "lattice thermal conductivity", "of": {"temperature_K": 600}, "method": {"name": "the phonons' Boltzmann equation by relaxation times, with three-phonon and isotope scattering, and wave-like tunnelling between branches, on forces from r²SCAN", "program": "The DFT code and phono3py 4.13, with our own scripts for the force constants", "known_error": "In our tests near 300 K, some in PBEsol, crystals that were too anharmonic for this method or had imaginary modes came out at 0.3 to 4 times the measured value."}, "notes": ["The crystal is taken as perfectly ordered, and any mixing of its elements on one kind of site, as in a solid solution, would usually lower the conductivity, and greatly if their masses differ widely.", "The remaining notes are on the crystal's structure and ground state.", "The gap of a halide in r²SCAN is typically 25 to 35% too narrow, by our tests."], "caution": "Some of these results are doubtful; see the notes after them.", "values": {"conductivity_W_per_m_K": null}, "structure": {"cell": {"a": 6.671, "c": 11.44}, "sites": [["Cs", "2b", 0, 0, 0], ["K", "2c", "1/3", "2/3", 0.25], ["Ce", "2d", "2/3", "1/3", 0.25], ["F", "12i", 0.053, 0.4011, 0.6475]], "relaxed_in": "r²SCAN", "starting_structure": "a calculated one from the Alexandria database"}, "ground_state": {"method": "r²SCAN", "program": "dft", "energy_above_hull_meV_per_atom": 56, "magnetic_order": "none"}, "notes_on_the_results": {"notes": ["The conductivity isn't settled, since the fitted force constants give imaginary phonons, among them one of 8i cm⁻¹ at M (in the Brillouin zone of P-31c), with 45% of its kinetic energy on Cs, 23% on F, 22% on K and 10% on Ce, which may be the fit's error or a real instability.", "With the imaginary modes simply left out, phono3py gives 0.40 W/(m K) at 600 K, as a mean over directions, with principal values from 0.35 to 0.43. That is by relaxation times and tunnelling, and without four-phonon scattering. It may be far off, and counts as no value. In our test in DFT, five real crystals with modes of up to 110i cm⁻¹ came out at 0.3 to 1.9 times their measured conductivities.", "Its harmonic spectrum, by frozen waves, leaves it unsettled whether any mode is imaginary. The lowest came out at 6i cm⁻¹ at M."]}, "run_times": {"this_property": ["Drawing of randomly displaced supercells: 2 s on 4 vCPUs (AMD EPYC).", "r²SCAN single point, 78 runs: from 8 s (72 atoms, 2 k-points) to 48 s (90 atoms, 6 k-points) on 16 vCPUs, summing to 24 min.", "r²SCAN single point, 4 runs: from 28 s (72 atoms, 1 k-point) to 28 s (54 atoms, 2 k-points) on 4 vCPUs (Intel Xeon), summing to 1.9 min.", "r²SCAN DFPT permittivity and Born charges with their ground state (18 atoms, 32 k-points): 91 s on 16 vCPUs (Intel Xeon).", "phono3py, harmonic phonons, after a fit of force constants to given forces (18 atoms, 405 q-points): 60 s on 16 vCPUs (Intel Xeon).", "phono3py, phonon Boltzmann transport by relaxation times with three-phonon scattering, after a fit of force constants to given forces (18 atoms, 405 q-points): 2.4 min on 16 vCPUs (Intel Xeon).", "Together these used 7.9 vCPU-hours."]}}